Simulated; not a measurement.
{"formula": "SrAg2Au4", "space_group": "I4/mmm", "property": "electric field gradients and quadrupole couplings", "method": {"name": "r²SCAN", "program": "dft", "known_error": "These runs use's own PAW data, which differ from the ground state's."}, "notes": ["The gradients are for atoms at rest. Vzz is the tensor's principal value of largest size. A coupling is the size of eQVzz/h, for the isotope's tabulated quadrupole moment Q (Stone, IAEA, INDC(NDS)-0833, 2021).", "Spin–orbit coupling is left out, which can move the gradients at and beside Au. In our tests it moved some heavy elements' by next to nothing, and Bi's in Bi₂Se₃ by over half."], "caution": "Some of these results are doubtful; see the notes after them.", "values": {"sites": {"Sr": {"Vzz_1e21_V_per_m2": 0.65, "asymmetry": 0.0, "isotope": "87Sr", "quadrupole_coupling_size_MHz": 4.76, "highest_NQR_line_MHz": 0.794}, "Ag": {"Vzz_1e21_V_per_m2": -0.71, "asymmetry": 0.0}, "Au": {"Vzz_1e21_V_per_m2": -14.3, "asymmetry": 0.97, "Vzz_axis": "at right angles to c", "isotope": "197Au", "quadrupole_coupling_size_MHz": 189, "highest_NQR_line_MHz": 108}}}, "structure": {"cell": {"a": 7.246, "c": 5.417}, "sites": [["Sr", "2a", 0, 0, 0], ["Ag", "4d", 0, 0.5, 0.25], ["Au", "8h", 0.3049, 0.3049, 0]], "relaxed_in": "r²SCAN", "starting_structure": "a calculated one from the Alexandria database"}, "ground_state": {"method": "r²SCAN", "program": "dft", "energy_above_hull_meV_per_atom": 4, "magnetic_order": "none"}, "notes_on_the_results": {"notes": ["By Löwdin's projections in the DFT code, Au's d orbitals hold 9.77 electrons, and dxy + dx²−y² − (dxz + dyz)/2 − dz² is 0.00, with z along the axis of Vzz. These counts move charge from anions to cations, so they compare only between sites with like neighbours, and to about 0.03 electron. A positive imbalance makes Vzz more positive, but uneven p orbitals, which aren't counted, often outweigh it.", "The gradient at Au is less sure than the known error says. Those of linear gold(I) were 11 to 38% too small, and those of square-planar gold(III) up to 1.9 mm/s off, most of all where the measured one is near zero.", "At Sr and Ag, a coarser mesh of k-points may change the gradient by up to a quarter, or by 0.04 × 10²¹ V/m² where it is small.", "Where the asymmetry is near 1, Vzz's sign and axis say little."]}, "run_times": {"this_property": ["r²SCAN single point with electric field gradients (7 atoms, 2,916 k-points): 63 s on 4 vCPUs (Intel Xeon).", "r²SCAN single point with electric field gradients on a coarser k-mesh as a check (7 atoms, 1,372 k-points): 50 s on 4 vCPUs (Intel Xeon).", "r²SCAN single point (7 atoms, 9×9×9 k-mesh): 21 s on 4 vCPUs (AMD EPYC).", "Together these used 8.9 vCPU-minutes."]}}